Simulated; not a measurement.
{"material": "amorphous Sr₀.₆Zr₀.₄O₁.₀₂N₀.₂₅ on GaN", "family": "amorphous insulators on GaN and silicon carbide", "design": {"channel": "GaN", "host": "Sr", "guest": "Zr", "share": 0.4, "nitrogen": 0.2}, "what": "one cell of amorphous Sr₀.₆Zr₀.₄O₁.₀₂N₀.₂₅", "formula": "Sr27Zr18N12O45", "method": "Quenched from the melt with the learned potential PET-MAD, which also gave the vibrations, and relaxed with its cell in r²SCAN (our DFT code). The gap with vibrations is from one snapshot, so its difference from the gap at rest is noisy. A gap is at Γ. It passes over one filled level for every 20 anions, and up to as many empty ones that are spread over fewer than ten atoms. The optical permittivity is from r²SCAN in VASP.", "check_against_measurements": {"summary": "Barriers for holes were compared with 18 photoemission values from three groups, mostly of simple oxides on GaN. A change of insulator within one group's values was 0.63 eV off, against 1.03 eV for predicting no change, but among the metal oxides alone it was hardly better than predicting no change. Barriers for electrons failed the same check (1.6 eV off, no better than no change), and oxynitrides, the interface's own dipole and the other properties are unchecked.", "properties": {"barrier for holes": {"bar": "missed, with an error in a change of 0.63 eV, where 0.5 was allowed and predicting no change gives 1.03", "least_change_taken_as_resolved": "0.65 eV"}}, "failed": {"barrier for electrons": "an error in a change of 1.63 eV, against a bar of 0.50 and 1.60 for predicting no change"}}, "known_limit": "Against 12 measured cases on GaN and SiC, ten of this method's conduction edges were within about 0.8 eV, as often high as low. MgO's was about 3 eV too low, and that of an oxide of Al and Ti 1.5 eV too high. So a change in the barrier for electrons between insulators was no better than predicting none.", "caveats": ["By our own rule, a cell is partly crystallised if its cations' strongest Bragg peak is over half a perfect crystal's. Glassy ones have 0.15 to 0.4 of it, and some lie between.", "The hybrid's gaps of these glasses can miss those of real films by about 2 eV either way. Silica's is 9.9 eV against a measured 8.9 (Afanas'ev and Stesmans, 2000), and MgO's barriers on GaN are 2.3 eV for holes and 0.1 for electrons, against a measured 1.2 and 2.8 (Supardan and colleagues, 2019)."], "quench_ps": 13.8, "partly_crystallised": false, "density_g_cm3": 4.582, "optical_permittivity_zz": 3.931, "gap_ev": {"r2scan": 2.18, "hse06": 2.957, "dielectric_dependent_pbe0": 3.719, "dielectric_dependent_pbe0_with_vibrations": 3.579}, "cations": {"Sr": {"anions_around": 5.667, "median_bond_angstrom": 2.548}, "Zr": {"anions_around": 5.167, "median_bond_angstrom": 2.1}}, "largest_force_left_ev_angstrom": 0.029, "structure_from_learned_potential": {"lattice_angstrom": [[12.176, 0.0, 0.0], [0.0, 12.176, 0.0], [0.0, 0.0, 12.176]], "sites_fractional": [["Sr", 0.5897, 0.4434, 0.3156], ["Sr", 0.1784, 0.9743, 0.8995], ["O", 0.328, 0.0996, 0.1613], ["Zr", 0.1163, 0.4792, 0.2215], ["Sr", 0.9316, 0.7718, 0.5916], ["O", 0.1158, 0.1403, 0.0155], ["O", 0.4179, 0.3196, 0.6632], ["Sr", 0.4785, 0.1671, 0.834], ["O", 0.1577, 0.3628, 0.587], ["O", 0.9341, 0.504, 0.922], ["Sr", 0.5592, 0.8419, 0.961], ["N", 0.7272, 0.4529, 0.1258], ["O", 0.8676, 0.6823, 0.1503], ["Zr", 0.5662, 0.4034, 0.6629], ["Zr", 0.6279, 0.6523, 0.7512], ["Sr", 0.0532, 0.7694, 0.1388], ["Zr", 0.4678, 0.6214, 0.5435], ["Zr", 0.3751, 0.6441, 0.2048], ["O", 0.2186, 0.879, 0.0771], ["N", 0.7456, 0.1627, 0.1705], ["Sr", 0.1136, 0.5573, 0.4866], ["O", 0.4342, 0.4914, 0.201], ["O", 0.2032, 0.6236, 0.7856], ["O", 0.7564, 0.5827, 0.3466], ["N", 0.3088, 0.8385, 0.7819], ["Zr", 0.8565, 0.5431, 0.2269], ["O", 0.3945, 0.3038, 0.0054], ["N", 0.3047, 0.5825, 0.5653], ["Sr", 0.7751, 0.8007, 0.2915], ["O", 0.6183, 0.8867, 0.3848], ["Sr", 0.2901, 0.4583, 0.7342], ["Sr", 0.5165, 0.4932, 0.0154], ["N", 0.4055, 0.8063, 0.5535], ["Sr", 0.7407, 0.0858, 0.946], ["Sr", 0.2448, 0.9665, 0.5038], ["O", 0.7588, 0.8732, 0.9581], ["O", 0.1727, 0.3901, 0.0839], ["O", 0.386, 0.9769, 0.3651], ["N", 0.4912, 0.5598, 0.7135], ["Zr", 0.2356, 0.2455, 0.9699], ["Sr", 0.6941, 0.897, 0.5824], ["O", 0.9577, 0.5558, 0.6055], ["O", 0.2892, 0.1396, 0.8633], ["O", 0.9391, 0.9013, 0.2216], ["Sr", 0.9886, 0.3661, 0.6672], ["Zr", 0.8152, 0.3092, 0.1314], ["O", 0.9392, 0.0233, 0.9271], ["O", 0.0204, 0.7887, 0.9188], ["O", 0.6702, 0.0948, 0.5474], ["Zr", 0.958, 0.0707, 0.6418], ["Sr", 0.0082, 0.625, 0.7924], ["O", 0.6175, 0.6427, 0.9178], ["Sr", 0.7719, 0.3816, 0.8627], ["Sr", 0.5317, 0.1383, 0.1461], ["O", 0.5236, 0.4686, 0.5031], ["O", 0.0592, 0.0253, 0.5143], ["Sr", 0.7985, 0.6527, 0.9745], ["O", 0.58, 0.8326, 0.759], ["N", 0.9616, 0.4037, 0.1745], ["Sr", 0.7708, 0.5364, 0.5372], ["O", 0.0122, 0.5802, 0.3057], ["O", 0.87, 0.885, 0.4426], ["O", 0.8322, 0.7233, 0.781], ["O", 0.4133, 0.0493, 0.6576], ["O", 0.8977, 0.1993, 0.5371], ["O", 0.5555, 0.0446, 0.9723], ["O", 0.6388, 0.6886, 0.5798], ["Sr", 0.3394, 0.3724, 0.4779], ["Zr", 0.4374, 0.8931, 0.6971], ["Sr", 0.958, 0.0745, 0.1231], ["Zr", 0.4681, 0.8348, 0.3853], ["O", 0.4918, 0.265, 0.3207], ["N", 0.8981, 0.267, 0.9895], ["O", 0.9709, 0.1083, 0.3172], ["Zr", 0.2891, 0.9515, 0.2101], ["N", 0.1117, 0.3172, 0.8668], ["O", 0.2738, 0.1709, 0.4784], ["O", 0.4186, 0.6656, 0.0511], ["O", 0.0857, 0.0878, 0.7475], ["O", 0.1237, 0.7616, 0.5766], ["Sr", 0.2607, 0.72, 0.9473], ["Sr", 0.0926, 0.2273, 0.428], ["Sr", 0.2492, 0.1886, 0.6745], ["Zr", 0.2557, 0.7189, 0.6576], ["N", 0.6367, 0.2731, 0.7608], ["O", 0.7004, 0.3473, 0.5524], ["O", 0.463, 0.6629, 0.3633], ["O", 0.4001, 0.819, 0.2239], ["N", 0.8724, 0.9417, 0.6964], ["O", 0.1597, 0.9232, 0.3155], ["Sr", 0.4731, 0.1309, 0.4715], ["Sr", 0.779, 0.1333, 0.3772], ["N", 0.878, 0.2027, 0.7549], ["O", 0.1901, 0.3975, 0.3367], ["Sr", 0.3383, 0.3074, 0.2084], ["Zr", 0.0182, 0.3892, 0.9998], ["Zr", 0.0008, 0.958, 0.365], ["Zr", 0.997, 0.1739, 0.8709], ["Zr", 0.8852, 0.8716, 0.8549], ["Zr", 0.7393, 0.2136, 0.6393], ["O", 0.2104, 0.6203, 0.1815], ["O", 0.708, 0.5049, 0.7265]]}, "structure_after_r2scan": {"lattice_angstrom": [[12.26, -0.366, -0.05], [-0.366, 11.95, 0.389], [-0.05, 0.389, 12.134]], "sites_fractional": [["Sr", 0.599, 0.4302, 0.3286], ["Sr", 0.172, 0.963, 0.8916], ["O", 0.3099, 0.1201, 0.1349], ["Zr", 0.1225, 0.4772, 0.2181], ["Sr", 0.9463, 0.7978, 0.5966], ["O", 0.1045, 0.115, 0.0058], ["O", 0.4149, 0.3177, 0.6726], ["Sr", 0.4725, 0.1686, 0.8421], ["O", 0.1479, 0.3406, 0.5888], ["O", 0.9482, 0.5019, 0.916], ["Sr", 0.5535, 0.8265, 0.9594], ["N", 0.7336, 0.4479, 0.1307], ["O", 0.8639, 0.6809, 0.1446], ["Zr", 0.5675, 0.4023, 0.6609], ["Zr", 0.6323, 0.6531, 0.752], ["Sr", 0.0495, 0.7666, 0.1456], ["Zr", 0.4717, 0.6287, 0.5437], ["Zr", 0.3836, 0.6419, 0.2128], ["O", 0.2173, 0.8751, 0.0731], ["N", 0.7447, 0.1478, 0.1655], ["Sr", 0.1128, 0.5873, 0.4739], ["O", 0.4306, 0.4855, 0.2235], ["O", 0.2011, 0.6086, 0.7973], ["O", 0.7665, 0.5756, 0.3483], ["N", 0.3247, 0.825, 0.7868], ["Zr", 0.8617, 0.5376, 0.228], ["O", 0.3812, 0.3367, 0.9567], ["N", 0.3047, 0.5891, 0.5657], ["Sr", 0.7687, 0.7902, 0.2853], ["O", 0.6219, 0.9151, 0.3542], ["Sr", 0.3178, 0.448, 0.7821], ["Sr", 0.5172, 0.4825, 0.0341], ["N", 0.4194, 0.8187, 0.5463], ["Sr", 0.7266, 0.0807, 0.956], ["Sr", 0.2489, 0.974, 0.4926], ["O", 0.7472, 0.8611, 0.9618], ["O", 0.1761, 0.3681, 0.1035], ["O", 0.3907, 0.9974, 0.3435], ["N", 0.4944, 0.5574, 0.7105], ["Zr", 0.2402, 0.2296, 0.9863], ["Sr", 0.6947, 0.8949, 0.5791], ["O", 0.9675, 0.5792, 0.605], ["O", 0.2849, 0.1367, 0.8699], ["O", 0.9385, 0.8931, 0.2257], ["Sr", 0.0241, 0.4007, 0.6995], ["Zr", 0.8172, 0.3024, 0.1324], ["O", 0.9108, 0.0274, 0.9238], ["O", 0.0101, 0.804, 0.911], ["O", 0.6566, 0.093, 0.5498], ["Zr", 0.9549, 0.0839, 0.6369], ["Sr", 0.0103, 0.6474, 0.795], ["O", 0.6153, 0.6295, 0.9171], ["Sr", 0.7846, 0.3697, 0.8477], ["Sr", 0.5389, 0.1001, 0.1776], ["O", 0.5138, 0.4732, 0.5025], ["O", 0.057, 0.0189, 0.5182], ["Sr", 0.7961, 0.6318, 0.9749], ["O", 0.5854, 0.8328, 0.7534], ["N", 0.9643, 0.3994, 0.1795], ["Sr", 0.7805, 0.5499, 0.5432], ["O", 0.024, 0.5911, 0.2882], ["O", 0.8626, 0.8835, 0.4388], ["O", 0.8225, 0.7226, 0.7787], ["O", 0.3961, 0.0511, 0.653], ["O", 0.878, 0.1814, 0.5169], ["O", 0.5423, 0.0323, 0.9852], ["O", 0.6439, 0.6931, 0.5749], ["Sr", 0.32, 0.3933, 0.4984], ["Zr", 0.444, 0.8975, 0.693], ["Sr", 0.9469, 0.0682, 0.1176], ["Zr", 0.4704, 0.8535, 0.3744], ["O", 0.5124, 0.2467, 0.3067], ["N", 0.9017, 0.2636, 0.991], ["O", 0.9705, 0.1081, 0.3097], ["Zr", 0.2813, 0.958, 0.1975], ["N", 0.1176, 0.3161, 0.8799], ["O", 0.2757, 0.189, 0.452], ["O", 0.4359, 0.6685, 0.0616], ["O", 0.0789, 0.0872, 0.7518], ["O", 0.1386, 0.773, 0.5832], ["Sr", 0.2685, 0.7084, 0.9622], ["Sr", 0.0773, 0.2387, 0.4283], ["Sr", 0.2463, 0.1822, 0.6737], ["Zr", 0.2619, 0.7105, 0.6669], ["N", 0.6399, 0.2626, 0.7523], ["O", 0.6911, 0.355, 0.5417], ["O", 0.4719, 0.6797, 0.3613], ["O", 0.3894, 0.8289, 0.2215], ["N", 0.8618, 0.953, 0.693], ["O", 0.1586, 0.9262, 0.309], ["Sr", 0.4767, 0.1502, 0.4828], ["Sr", 0.7661, 0.0925, 0.371], ["N", 0.89, 0.2247, 0.7381], ["O", 0.1833, 0.4126, 0.3509], ["Sr", 0.3295, 0.2804, 0.2543], ["Zr", 0.0282, 0.384, 0.0021], ["Zr", 0.0009, 0.9592, 0.3628], ["Zr", 0.9978, 0.1731, 0.8691], ["Zr", 0.869, 0.8759, 0.8551], ["Zr", 0.7399, 0.217, 0.6265], ["O", 0.2217, 0.6197, 0.1649], ["O", 0.7057, 0.5044, 0.7256]]}, "run_times": ["r²SCAN and HSE06 on the channel's crystal in our DFT code (4 atoms): 11 s on 16 vCPUs (Intel Xeon).", "melt, quench and vibrations of the glass with PET-MAD, 6 runs (102 atoms): 795 to 1,786 s each on 4 vCPUs (AMD EPYC, Intel Xeon).", "r²SCAN relaxation of the glass in our DFT code, 6 runs (102 atoms): 245 to 1,471 s each on 16 vCPUs (AMD EPYC, Intel Xeon).", "levels of the glass in our DFT code, once with HSE06 and twice with dielectric-dependent PBE0, 6 runs (102 atoms): 294 to 560 s each on 16 vCPUs (AMD EPYC, Intel Xeon).", "melt and quench of the insulator on the channel with PET-MAD, 10 runs (285 atoms): 606 to 1,648 s each on 16 vCPUs (AMD EPYC, Intel Xeon).", "r²SCAN relaxation of the stack in our DFT code, 10 runs (375 atoms): 519 to 2,625 s each on 16 vCPUs (AMD EPYC, Intel Xeon)."]}